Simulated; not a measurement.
{"fragment": "Cl", "formula": "Cl", "covered_by": "O*, 23 in the cell, or 17.0 a nm²", "face": "Mo₃Si(110)", "about": "Part of a network of reactions for the thermal atomic layer deposition of Mo3Si on itself. The slab was cut from the crystal at rev-vdW-DF2's lattice (a = 4.891 Å), and is 6.7 Å thick, with its lowest 44% of atoms held and Si outermost. In rev-vdW-DF2 it had the lowest surface energy of 15 endings of 5 low-index faces that aren't polar, each in its smallest cell, at chemical potentials midway between those of the film's equilibria with its two neighbouring solids. In rev-vdW-DF2's tests of this slab with Cl, CO and an adatom, a finer k-mesh than the energies' moved an energy of adsorption by up to 0.008 eV (0.5%), a wider cell (where the site was the same) by 0.005 eV (0.3%), and more held layers by 0.05 eV (3.1%), where the percentages are of those energies' mean size.", "method": "Plane-wave PAW DFT in our DFT code. rev-vdW-DF2 made the structures and vibrations, from starts that learned potentials proposed, and r²SCAN+rVV10, optB88-vdW and RPBE are single points on those structures. optB88-vdW is close kin to rev-vdW-DF2, so their agreement shows little. RPBE has no dispersion, so it binds large fragments too weakly, to the slab and to each other. A star marks what is adsorbed. Energies are electronic, with no zero-point energy unless they say so. PET-MAD ran with D3 dispersion. The slab is Mo48Si24, with its lowest 32 atoms held, in a cell of 1.35 nm² by 22.5 Å, with a dipole correction. Its k-mesh is 2×2 shifted for structures and 3×3 shifted for energies, which are extrapolated from a Gaussian smearing of 0.2 eV. Each energy had a search for lower electronic states. rev-vdW-DF2's also tested for a magnet, and the other methods have spin only where it found one. In a bond or a structure the slab's atoms are marked (s) and the layer's (l), and z is from the slab's highest atom under the layer alone. Atoms count as bonded within 1.22 times the sum of their covalent radii plus 0.1 Å, and hollows of different stacking aren't told apart. Wavenumbers are with the slab held still, so by the reduced mass the stretch of a bond to one of its atoms is too low, by up to about half where that atom is much the lighter. The layer is held still too, so the stretch of a heavy atom's bond to one of its light atoms can be several times too low. The layer's copies are spectators, and whatever the equation names is added to them. Every structure has that same count, which stay whole on the slab but are arranged anew, and its energy is taken against the layer alone, as its own search arranged it, which needn't be the lowest way. What is added can squeeze the spectators into the rest of a small cell, which can cost more than on a wide face at this coverage. Only a metal atom that is added, bare or in a complex, may bond to spectators, and not if one of its ligands is their like. Any other bond to one counts as another species, and so as another step. Whether such a layer would form, or last at a process's temperature, isn't tested here.", "the_layer_alone_in_rev-vdW-DF2": {"copies_by_their_bonds": {"O to 2 Mo and 1 Si": 15, "O to 1 Mo and 1 Si": 3, "O to 2 Si": 2, "O to 1 Mo and 2 Si": 1, "O to 4 Mo and 1 Si": 1, "O to 3 Mo and 1 Si": 1}, "copies_under_a_slab_atom": 3, "it_rebuilds_the_face": "It moves atoms of the slab by up to about 1.2 Å."}, "known_errors": ["Against 9 binding energies of H, O and small molecules on Ru, Rh and Ir, derived from measurements, the mean absolute error was 0.33 eV (29% of the mean size) in rev-vdW-DF2, 0.49 (43%) in r²SCAN+rVV10, 0.33 (29%) in optB88-vdW and 0.29 (25%) in RPBE. In rev-vdW-DF2, all of them were too strong. RPBE's error is mostly that of NH₃ and two alkanes, which it binds too weakly or not at all. In rev-vdW-DF2, 7 differences between them of over 0.2 eV (0.61 on average) were 25% off, and 100% had the right sign. So rev-vdW-DF2 missed our pass mark (0.2 eV and 25%, with differences under 50% off and 85% right in sign). Trends between faces are barely tested. No measured case had a halogen, a precursor or a large ligand, or was on Mo or a compound.", "That check is of clean faces. Among spectators only two values were checked, water's binding among O on Ru and CO's barrier to burning among O on Rh (with 0.44 of a layer, against the measured 0.5), and the mean absolute error was 0.18 eV (20% of the mean size) in rev-vdW-DF2, 0.33 (37%) in r²SCAN+rVV10, 0.18 (21%) in optB88-vdW and 0.27 (30%) in RPBE. These are too few for a pass.", "A lower arrangement may exist. A fragment that is no step's reactant has seldom had such a start.", "Of 161 random states and tops on covered faces, a search twice as long from another seed found one lower by over 0.1 eV for 29 (18%), by 1.12 eV at most, and only a higher one for 25. It found one for 1 of the 2 that had none.", "In 14 random cases with no spin in the narrower cells, VASP's r²SCAN+rVV10 gave the saddles' heights over their two ends within 0.008 eV of this program's on average (1.0% of their mean size), and 0.04 eV at worst."], "search": "The learned potential PET-MAD relaxed 116 starts, and then 64 changes to the lowest. Some were set aside, as two spectators came within bonding distance (35 starts); one of the slab's atoms left its site (21 starts); it bonded to a spectator (1 start). Another learned potential relaxed the lowest again. DFT relaxed 5 of the proposed structures.", "reaction": "Cl(g) → Cl*", "its_energy_eV": {"covered": {"r²SCAN+rVV10": -4.51, "optB88-vdW": -4.5, "RPBE": -3.91, "signs": "agree"}, "clean": {"rev-vdW-DF2": -3.34, "r²SCAN+rVV10": -3.35, "optB88-vdW": -3.31, "RPBE": -2.87}}, "rise_from_the_clean_face_eV": {"r²SCAN+rVV10": -1.16, "optB88-vdW": -1.19, "RPBE": -1.04, "signs": "agree"}, "in_rev-vdW-DF2": {"bonded": "Cl to 1 Si", "bonded_on_the_clean_face": "Cl to 1 Mo and 1 Si", "bonds_to_the_slab_Å": {"Cl1–Si(s)": [2.02]}, "bader_charge_e": -0.73, "work_function_eV": {"the_layer_alone": 5.94, "with_it": 6.01}, "to_the_nearest_spectators_Å": ["Cl1–O(l) 3.03", "Cl1–O(l) 3.03", "Cl1–O(l) 3.04"], "structure_Å": "Cl1 0.00 0.00 2.09; Si(s) -0.08 -1.35 0.59; O(l) -1.54 -1.30 -0.17; O(l) 0.12 -2.88 1.16; O(l) 1.02 -1.02 -0.59"}, "doubts": ["Some of these results are doubtful; see the notes after them."], "notes_on_the_results": {"doubts": ["Cl*, with the layer, moves an atom of the slab by about 1.81 Å, so it doesn't simply lie on the face as that was cut.", "In rev-vdW-DF2 3 of 5 starts of Cl* didn't stay as they were. The lowest of those moved an atom of the surface by 2.0 Å, 0.07 eV below the given state, which may be short-lived."]}, "run_times": ["a search for a fragment's layers with the learned potential PET-MAD (104 atoms): 3,660 s on 16 vCPUs (AMD EPYC).", "anneals by molecular dynamics, and relaxations with a learned potential, and not DFT (95 atoms): 125 s on one shared H100.", "relaxations with a learned potential, and not DFT, 2 runs (95 to 96 atoms): 2 to 3 s each on one shared H100.", "rev-vdW-DF2 relaxation of a slab in our DFT code, 10 runs (95 to 96 atoms): 79 to 406 s each on 16 vCPUs (AMD EPYC, Intel Xeon).", "rev-vdW-DF2 single point on a slab in our DFT code, with a search for lower electronic states, 5 runs (95 to 96 atoms): 81 to 480 s each on 16 vCPUs (AMD EPYC, Intel Xeon).", "a search for a fragment's poses with the learned potential PET-MAD (73 atoms): 57 s on 16 vCPUs (AMD EPYC).", "a search for a fragment's poses among spectators with the learned potential PET-MAD (96 atoms): 785 s on 16 vCPUs (AMD EPYC).", "r²SCAN+rVV10 single point on a slab in our DFT code, with a search for lower electronic states, 3 runs (95 to 96 atoms): 219 to 347 s each on 16 vCPUs (AMD EPYC, Intel Xeon).", "optB88-vdW single point on a slab in our DFT code, with a search for lower electronic states, 3 runs (95 to 96 atoms): 55 to 102 s each on 16 vCPUs (AMD EPYC, Intel Xeon).", "RPBE single point on a slab in our DFT code, with a search for lower electronic states, 3 runs (95 to 96 atoms): 38 to 74 s each on 16 vCPUs (AMD EPYC, Intel Xeon).", "rev-vdW-DF2 force constants of an adsorbate by finite differences in our DFT code (96 atoms): 147 s on 16 vCPUs (AMD EPYC)."]}